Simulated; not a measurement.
{"formula": "AuHfN", "space_group": "Pmmn", "property": "Mössbauer parameters", "of": {"nucleus": "197Au"}, "method": {"name": "r²SCAN", "program": "dft", "known_error": "Those of linear gold(I) were 11 to 38% too small, and those of square-planar gold(III) up to 1.9 mm/s off, most of all where the measured one is near zero."}, "notes": ["Spin–orbit coupling is left out, which can move the gradients at and beside Au and Hf. In our tests it moved some heavy elements' by next to nothing, and Bi's in Bi₂Se₃ by over half.", "The line was fitted to shifts from −1.47 to +2.45 mm/s, so one outside that range may be further off."], "values": {"sites": {"Au": {"isomer_shift_mm_per_s": null, "quadrupole_splitting_mm_per_s": 4.0, "Vzz_1e21_V_per_m2": 37.6, "asymmetry": 0.16, "Vzz_axis": "along c (towards a neighbouring N)"}}}, "structure": {"origin_choice": 2, "cell": {"a": 3.708, "b": 4.032, "c": 6.404}, "sites": [["Au", "2a", 0.25, 0.25, 0.0001], ["Hf", "2b", 0.25, 0.75, 0.636], ["N", "2a", 0.25, 0.25, 0.5226]], "relaxed_in": "r²SCAN", "starting_structure": "a calculated one from the Alexandria database"}, "ground_state": {"method": "r²SCAN", "program": "dft", "energy_above_hull_meV_per_atom": 39, "magnetic_order": "none"}, "notes_on_the_results": {"notes": ["The parameters are for atoms at rest. Velocities are for the γ ray of 77.3 keV. The splitting has the sign of eQVzz, for the ground level's tabulated quadrupole moment Q of +547 mb (Stone, IAEA, INDC(NDS)-0833, 2021).", "At Au the isomer shift comes out as +3.86 mm/s.", "By Löwdin's projections in the DFT code, Au's d orbitals hold 9.64 electrons, and dxy + dx²−y² − (dxz + dyz)/2 − dz² is −0.01, with z along the axis of Vzz. These counts move charge from anions to cations, so they compare only between sites with like neighbours, and to about 0.03 electron. A positive imbalance makes Vzz more positive, but uneven p orbitals, which aren't counted, often outweigh it.", "The isomer shift is against a source in Pt, from the density at the nucleus by a straight line that is fitted to the measured shifts of 12 sites. It misses those by nearly a fifth of their range, so the shift isn't given as a value."]}, "run_times": {"this_property": ["r²SCAN single point with electric field gradients (6 atoms, 4,032 k-points): 1.8 min on 4 vCPUs (Intel Xeon).", "r²SCAN single point with electric field gradients on a coarser k-mesh as a check (6 atoms, 1,848 k-points): 15 s on 4 vCPUs (AMD EPYC).", "r²SCAN single point (6 atoms, 900 k-points): 28 s on 4 vCPUs (AMD EPYC).", "Together these used 10 vCPU-minutes."]}}